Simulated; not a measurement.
{"formula": "Ta2Co5ZnB2", "space_group": "P4/mbm", "property": "magnetic ground state among collinear orders", "method": {"name": "r²SCAN", "program": "dft", "known_error": "On metals of V to Ni other than oxides and halides in our tests, it told rightly whether a magnet has a net moment or is an antiferromagnet in 82 of 96, made strong magnets' net moments 14% too large on average, and gave moments to 13 of 22 that have no magnetic order. Its competing phases and elements may have used any of our builds. Put on one zero, their energies agreed within 0.13 meV per atom in nine of ten, but about one magnetic run in fifty ended in another state."}, "notes": ["The moments are spins alone, and a site's is that within a sphere whose radius is about 0.4 of its atom's shortest bond.", "A label such as Co1 counts that element's sites, in the structure's order.", "The values with spin–orbit coupling rest on a further run, with no atom moved and the spins started along c. All the others leave it out.", "r²SCAN puts the magnetic metals Cr, Fe and Co too low in energy beside many of their compounds, so one that has been made can seem unstable, most of all where that element is among its competing phases.", "Plain r²SCAN's moments in the antiferromagnetic metals that we tested were about right where the measured ones are large, but 1 to 2 μB too high where those are about 2 μB or less. Plain r²SCAN also gives moments, small or large, to many metals that have no magnetic order."], "caution": "Some of these results are doubtful; see the notes after them.", "structure": {"cell": {"a": 8.617, "c": 2.926}, "sites": [["Ta", "4g", 0.1765, 0.6765, 0], ["Co", "2c", 0, 0.5, 0.5], ["Co", "8j", 0.0687, 0.2207, 0.5], ["Zn", "2a", 0, 0, 0], ["B", "4g", 0.379, 0.879, 0]], "relaxed_in": "r²SCAN", "starting_structure": "a calculated one from the Alexandria database"}, "values": {"magnetic_order": "antiferromagnetic", "kind_of_order_is_decided_in_this_method": true, "net_moment_μB_per_formula_unit": 0.0, "site_moments_μB": {"Co1": [0.81, -0.81], "Co2": [0.92, -0.92]}, "with_spin_orbit": {"sizes_of_spin_moments_μB": {"Co": {"from": 0.8, "to": 0.91}}}, "without_it_on_the_same_k_points": {"sizes_of_spin_moments_μB": {"Co": {"from": 0.81, "to": 0.91}}}, "list_of_orders": [{"order": "the ground state's order (spins opposed in none of the Co1–Co2 pairs at 2.47 Å, none of the Co2–Co2 pairs at 2.83 Å, all of the Co1–Co1 pairs at 2.91 Å and none of the Co2–Co2 pairs at 4.22 Å)", "energy_meV_per_magnetic_atom": -11.6}, {"order": "parallel spins (0.7 μB on Co)", "energy_meV_per_magnetic_atom": 0}, {"order": "spins opposed in none of the Co1–Co2 pairs at 2.47 Å, half of the Co2–Co2 pairs at 2.83 Å, none of the Co1–Co1 pairs at 2.91 Å and none of the Co2–Co2 pairs at 4.22 Å", "energy_meV_per_magnetic_atom": 0.6}]}, "ground_state": {"method": "r²SCAN", "program": "dft", "energy_above_hull_meV_per_atom": 43}, "notes_on_the_results": {"notes": ["By their coarse meshes of k-points, the list's energies can be several meV off.", "Spins are parallel out to 2.82 Å, and opposed in all of the Co1–Co1 pairs at 2.93 Å and in all of the Co2–Co2 pairs at 2.93 Å. The spins form alternating (001) layers, 2.9 Å apart.", "This is the lowest state found from 79 collinear starts. The list's distances and energies, per Co, are from rougher runs with fewer k-points, on the structure relaxed from parallel spins. With the two compared states relaxed and with the full k-points, this state lies 13.1 meV per Co below parallel spins. The list leaves out further states, from +0.6 up."]}}